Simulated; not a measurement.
{"formula": "Ga8As7P", "space_group": "F-43m", "property": "piezoelectric response", "method": {"name": "r²SCAN, from the Berry phases and stresses of strained cells, the Born charges and the vibrations at Γ, at 0 K", "program": "dft", "known_error": "In our tests of r²SCAN on three crystals like wurtzite, d₃₃ was 2 to 20% from the measured one, and a soft crystal's coefficients, or those whose electrons' and atoms' parts largely cancel, can be much further off."}, "notes": ["The coefficients are the independent ones of one domain, in Voigt's notation, with x along a and y in the plane of a and b. e is for a held strain, and d for a free crystal.", "The remaining notes are on the crystal's structure and ground state.", "The gap in r²SCAN is typically 20 to 30% too narrow, by our tests."], "caution": "Some of these results are doubtful; see the notes after them.", "structure": {"cell": {"a": 11.278}, "sites": [["Ga", "16e", 0.1251, 0.1251, 0.1251], ["Ga", "16e", 0.6227, 0.6227, 0.6227], ["As", "4a", 0, 0, 0], ["As", "24g", -0.0001, 0.25, 0.25], ["P", "4b", 0.5, 0.5, 0.5]], "relaxed_in": "r²SCAN", "starting_structure": "an ordered model of a disordered alloy, made by putting other elements into a structure from the Materials Project or the Crystallography Open Database and relaxing it with the learned potential PET-OMat"}, "values": {"largest_longitudinal_e_C_per_m2": 0.27, "largest_longitudinal_d_pC_per_N": 2.2, "largest_shear_d_pC_per_N": 3.8, "size_of_hydrostatic_d_pC_per_N": 0.0, "largest_longitudinal_g_mV_m_per_N": 18.3, "largest_thickness_coupling_k2_percent": 0.4, "largest_shear_thickness_coupling_k2_percent": 0.7, "largest_clamped_film_e31f_C_per_m2": 0.23, "largest_harvesting_figure_GPa": 0.5, "e_C_per_m2": {"e14": 0.23}, "d_pC_per_N": {"d14": 3.8}, "elastic_constants_GPa": {"C11": 120, "C12": 51.4, "C44": 61.8}}, "ground_state": {"method": "r²SCAN", "program": "dft", "energy_above_hull_meV_per_atom": 3, "magnetic_order": "none"}, "notes_on_the_results": {"notes": ["The longitudinal e is largest in size along [111], at +0.27 C/m². Of that, +0.92 comes from the electrons with the atoms held, and −0.65 from the atoms' shifts, to which the vibration at 267 cm⁻¹ (51% Ga and 49% As, by kinetic energy) gives −0.50.", "A plate's most nearly longitudinal thickness vibration has a coupling k² of up to 0.4%, with the plate's normal along [111]. Along it, the static permittivity with the cell held is 13.2, and the stiffness against stretching is 157 GPa. A shear thickness vibration's k² is up to 0.7%, with the normal along [110]. Its motion is along (x, y, z) = (0.00, 0.00, 1.00), with an e of 0.23 C/m² in size and a stiffness at zero field of 61.8 GPa. The static permittivity along that normal is 13.2.", "In a film that its substrate holds in the plane, the transverse coefficient e₃₁,f, which is the charge on its faces for a stretch in the plane, is up to 0.23 C/m² in size, with the film's normal along [001]. With that normal, e₃₁,f is −0.23 C/m² for a stretch along (x, y, z) = (0.71, −0.71, 0.00), against +0.23 for one across that. Of the −0.23, −0.80 comes from the electrons with the atoms held, and +0.57 from the atoms' shifts, to which the vibration at 267 cm⁻¹ (51% Ga and 49% As, by kinetic energy) gives +0.43. The harvesting figure e₃₁,f²/ε is up to 0.5 GPa, with the normal along [001], where the film's relative permittivity is 13.2.", "In size, the largest longitudinal d is 2.2 pC/N, along [111]. The largest voltage coefficient g of a plate with electrodes on its faces, which is d over the free crystal's permittivity, both along its normal, is 18.3 mV m/N, along [111]. The largest shear coefficient of any cut is 3.8 pC/N in size, with the field along [001], and the shear in the plane normal to the field. The crystal isn't polar, so an equal pressure on all sides gives no polarisation.", "The electrons' and the atoms' parts largely cancel, so e and the figures that follow from it are rough."]}, "run_times": {"this_property": ["r²SCAN DFPT Γ-point phonons, permittivity and Born charges with their ground state (16 atoms, 4×4×4 k-mesh, 7×7×7 k-mesh for the density and further k-points of its own for the field's response): 97 s on 16 vCPUs (AMD EPYC).", "r²SCAN single point with Berry-phase polarisation, 3 runs (16 atoms, 5×5×5 k-mesh): 84 s to 4.1 min each on 4 vCPUs, summing to 7.9 min.", "Together these used 57 vCPU-minutes."]}}